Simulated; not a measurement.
{"formula": "AgRu2(P2O7)2", "space_group": "P-1", "property": "a calculation that gave no result", "of": {"calculation": "a sum over the Fermi surface"}, "method": {"name": "a sum over the Fermi surface, for the crystal as relaxed in r²SCAN", "program": "dft"}, "notes": ["The remaining notes are on the crystal's structure and ground state.", "Without a U, r²SCAN can turn an insulating oxide or halide with moments into a metal.", "r²SCAN can give a metal moments that are too large, or that the real one lacks, and can choose the wrong order."], "caution": "The crystal's structure or ground state is in some doubt; see the notes after the results.", "structure": {"cell": {"a": 4.803, "b": 6.995, "c": 8.002, "alpha": 91.08, "beta": 92.59, "gamma": 105.76}, "sites": [["Ag", "1a", 0, 0, 0], ["Ru", "1b", 0, 0, 0.5], ["Ru", "1e", 0.5, 0.5, 0], ["P", "2i", 0.0216, 0.6267, 0.7547], ["P", "2i", 0.3821, 0.7643, 0.3016], ["O", "2i", 0.1343, 0.3265, 0.0913], ["O", "2i", 0.1183, 0.8035, 0.6475], ["O", "2i", 0.184, 0.9024, 0.3047], ["O", "2i", 0.2038, 0.5453, 0.3524], ["O", "2i", 0.2787, 0.5482, 0.801], ["O", "2i", 0.3722, 0.1904, 0.5652], ["O", "2i", 0.4707, 0.7526, 0.1212]], "relaxed_in": "r²SCAN", "starting_structure": "a calculated one from the Open Quantum Materials Database"}, "ground_state": {"method": "r²SCAN", "program": "dft", "energy_above_hull_meV_per_atom": 0, "magnetic_order": "ferromagnetic"}, "notes_on_the_results": {"notes": ["The sums over the Fermi surface didn't settle. Its pockets are too small for the densest k-meshes that were used.", "The remaining notes are on the crystal's structure and ground state.", "The ground state leaves out spin–orbit coupling, which is strong on Ru, and can change or remove the moments, and with them the order and any gap."]}, "run_times": {"this_calculation": ["r²SCAN single point with band energies, 4 runs (21 atoms, 384 k-points, spin-polarised): from 85 s (bands at 170 k-points) to 2.4 min (bands at 434 k-points) on 16 vCPUs (AMD EPYC), summing to 8.1 min.", "BoltzTraP2, band interpolation and Boltzmann transport, 3 runs (21 atoms, 5 bands): from 2 s (170 irreducible k-points) to 6 s (1,171 irreducible k-points) on 4 vCPUs (AMD EPYC), summing to 11 s.", "Together these used 2.2 vCPU-hours."]}}